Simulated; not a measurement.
{"formula": "K2NbBr4Cl2", "space_group": "C2/m", "property": "magnetic ground state among collinear orders", "method": {"name": "r²SCAN+rVV10", "program": "dft", "known_error": "On insulators without a U in our tests, it told rightly whether a magnet has a net moment or is an antiferromagnet in 124 of 135, missed measured ordered moments by 0.4 μB on average, and gave an order to 9 of 22 that really have none. Its competing phases and elements may have used any of our builds. Put on one zero, their energies agreed within 0.13 meV per atom in nine of ten, but about one magnetic run in fifty ended in another state."}, "notes": ["The moments are spins alone, and a site's is that within a sphere whose radius is about 0.4 of its atom's shortest bond. That holds only a third to three quarters of a 4d or 5d ion's spin.", "Without a U, the gap in r²SCAN+rVV10 of a compound with moments on an open d shell can be several times too narrow."], "caution": "Some of these results are doubtful; see the notes after them.", "structure": {"cell": {"a": 12.067, "b": 7.49, "c": 7.571, "beta": 129.49}, "sites": [["K", "4i", 0.2495, 0, 0.7725], ["Nb", "2a", 0, 0, 0], ["Br", "8j", 0.032, 0.2446, 0.2735], ["Cl", "4i", 0.2508, 0, 0.2016]], "relaxed_in": "r²SCAN+rVV10", "starting_structure": "a calculated one, made by putting other elements into a structure from the Materials Project or the Crystallography Open Database and relaxing it with the learned potential PET-OMat"}, "values": {"magnetic_order": "antiferromagnetic", "kind_of_order_is_decided_in_this_method": true, "net_moment_μB_per_formula_unit": 0.0, "site_moments_μB": {"Nb": [0.61, -0.61]}, "list_of_orders": [{"order": "the ground state's order (spins opposed in half of the Nb–Nb pairs at 7.05 Å and half at 7.10 Å)", "energy_meV_per_magnetic_atom": -4.8}, {"order": "spins opposed in none of the Nb–Nb pairs at 7.05 Å and all at 7.10 Å", "energy_meV_per_magnetic_atom": -1.7}, {"order": "spins opposed in all of the Nb–Nb pairs at 7.05 Å and none at 7.10 Å", "energy_meV_per_magnetic_atom": -1.5}, {"order": "parallel spins", "energy_meV_per_magnetic_atom": 0}]}, "ground_state": {"method": "r²SCAN+rVV10", "program": "dft", "energy_above_hull_meV_per_atom": 0}, "notes_on_the_results": {"notes": ["By their coarse meshes of k-points, the list's energies can be several meV off.", "Spins are opposed in half of the Nb–Nb pairs at 7.05 Å and in half at 7.10 Å. The spins form alternating (1 1 −1) layers, 5.3 Å apart. With its spins parallel, the net moment is 1.00 μB per formula unit, which counts the spin outside the spheres too.", "This is the lowest state found from ten collinear starts. The list's distances and energies, per Nb, are from rougher runs with fewer k-points, on the structure relaxed from parallel spins. With the full k-points, and relaxed only where that promised a gain, this state lies 4.8 meV per Nb below parallel spins. Relaxing this order promised next to no gain, so its structure is the one to which the parallel start relaxed. The list leaves out further states, from +0.5 up."]}}